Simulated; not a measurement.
{"formula": "Y3Fe", "space_group": "Cmcm", "property": "altermagnetism and spin splitting", "method": {"name": "r²SCAN", "program": "dft", "known_error": "Its classing of a given order agreed with a second analysis for all 137 antiferromagnets in our tests, so it is as sure as the calculated order and structure."}, "notes": ["The remaining notes are on the crystal's structure and ground state.", "r²SCAN puts the magnetic metals Cr, Fe and Co too low in energy beside many of their compounds, so one that has been made can seem unstable, most of all where that element is among its competing phases.", "r²SCAN can give a metal moments that are too large, or that the real one lacks, and can choose the wrong order."], "values": {"is_altermagnet": false, "largest_spin_moment_within_a_sphere_μB": 2.45}, "structure": {"cell": {"a": 3.831, "b": 12.4, "c": 9.181}, "sites": [["Y", "4c", 0, 0.0696, 0.25], ["Y", "8f", 0, 0.3567, 0.0621], ["Fe", "4c", 0, 0.7415, 0.25]], "relaxed_in": "r²SCAN", "starting_structure": "a calculated one from the Alexandria database"}, "ground_state": {"method": "r²SCAN", "program": "dft", "energy_above_hull_meV_per_atom": 103, "magnetic_order": "antiferromagnetic"}, "notes_on_the_results": {"notes": ["In the calculated order, spins are parallel out to 3.83 Å, and opposed in all of the Fe–Fe pairs at 4.98 Å and in none at 6.49 Å. The real crystal's pattern can be another.", "It isn't an altermagnet, since an inversion takes one spin's atoms to the other's, which makes the two spins' bands the same at every k-point. None of the orders that were searched is one."]}}